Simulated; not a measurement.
{"formula": "MgNH", "space_group": "P6/m", "property": "point defect", "of": {"defect": "Mn on Mg's site", "site": ["Mg", "6j", 0.0709, 0.4269, 0]}, "method": {"name": "r²SCAN supercell at one k-point, searched from several starting structures in PBEsol, relaxed in VASP, given its energies by single points in our DFT code, corrected for its size, and set against HSE06's band edges", "program": "VASP 6.6.1 for the supercells' structures, with our DFT code for their energies, our DFT code for the band edges and the permittivity, and pydefect 0.10.1 for the correction", "known_error": "Twenty-nine levels of Ti to Cu, nearly all in tetrahedral semiconductors, were 0.2 eV from measured ones on average, but both in gaps of over 3.5 eV were 0.8 too high; formation energies were 0.5 eV off for Schottky and Frenkel pairs, nearly all in halides, and a like calculation of neutral oxygen vacancies was 0.8 eV off. All those tests but the oxygen vacancies' had VASP's energies for the supercells, and not our DFT code's. The cells weren't relaxed again in our DFT code, which would usually change the energies only slightly. A capture's relaxation and emission peak are more sensitive to that."}, "notes": ["Charges from +3 to −1 were calculated, in a supercell of 108 atoms whose images lie 11.0 Å apart. There, at one mean-value k-point, away from Γ, VASP relaxed 33 defect structures with PBEsol, and then, with r²SCAN, the best at each charge that the defect held. A relaxation stops, often at its first step in the second functional, once it is predicted to gain under 4 meV more in the first or 8 meV in the second, and that gain is counted. One that runs out of steps may have up to 50 meV left. The size correction (after Kumagai and Oba) uses a static permittivity of 5.3 to 7.4 by axis.", "The remaining notes are on the crystal's structure and ground state.", "A real form can lie above another if it is made at high pressure or temperature. DFT can also misrank two forms, as r²SCAN puts rutile above anatase, and hcp Co above bcc.", "The gap in r²SCAN is typically 20 to 30% too narrow, by our tests."], "caution": "The crystal's structure or ground state is in some doubt; see the notes after the results.", "values": {"host_band_gap_eV": 3.51, "stable_charges": [2, 1, 0], "transition_levels": [{"charges": "+2/+1", "above_valence_band_eV": 0.57, "below_conduction_band_eV": 2.94}, {"charges": "+1/0", "above_valence_band_eV": 1.52, "below_conduction_band_eV": 1.99}], "formation_energy_with_fermi_level_at_valence_band_top_eV": {"+3": -0.63, "+2": -0.99, "+1": -0.42, "0": 1.1}, "formation_energy_with_fermi_level_in_mid_gap_eV": 1.1, "growth_for_these_energies": {"chemical_potentials_from_elements_at_0_K_eV": {"Mn": -0.51, "Mg": -0.85}, "in_equilibrium_with": ["N₂ gas at 1000 K and 1 bar", "solid Mg₃N₂ from the Materials Project", "solid MgMnN₂ from the Materials Project"]}, "unpaired_electrons": {"+2": 3, "+1": 4, "0": 5}, "capture_of_a_carrier": {"charge_before": 1, "captures": "electron", "zero_phonon_line_eV": 1.98, "relaxation_energy_eV": 1.09, "mean_phonon_energy_meV": 65, "huang_rhys_factor": 16.8, "classical_barrier_to_nonradiative_capture_eV": 0.18, "emission_peak_if_radiative_eV": 0.89, "emission_width_at_300_K_eV": 0.68}}, "structure": {"cell": {"a": 11.551, "c": 3.683}, "sites": [["Mg", "6j", 0.0709, 0.4269, 0], ["Mg", "6k", 0.1342, 0.7181, 0.5], ["N", "6j", 0.1376, 0.632, 0], ["N", "6k", 0.0756, 0.3459, 0.5], ["H", "6j", 0.2377, 0.6649, 0], ["H", "6k", 0.0571, 0.2493, 0.5]], "relaxed_in": "r²SCAN", "starting_structure": "a measured one from the Crystallography Open Database"}, "ground_state": {"method": "r²SCAN", "program": "our DFT code", "energy_above_hull_meV_per_atom": 6, "magnetic_order": "none"}, "notes_on_the_results": {"notes": ["Aligned by the mean electrostatic potential, HSE06's valence-band top lies 0.62 eV below r²SCAN's, and its conduction-band bottom 0.13 eV above r²SCAN's, whose gap is 2.76 eV with the supercell's settings. Unless it is said below, a deep level stays put while those edges move, so its depth changes by that edge's shift.", "The formation energies and levels are from single points in our DFT code with r²SCAN, at the same k-point, on the structures that VASP relaxed: the perfect cell's and the defect's at charges of +3, +2, +1 and 0. The elements' energies are our DFT code's too, as the chemical potentials are. The structures, the spins, the orbitals that decide which states count and the relaxation that follows a capture are VASP's. So are r²SCAN's own gap and band edges above, and the energy by which the perfect crystal traps a carrier, which therefore compares only roughly with the energies here. Any other structure's energy is VASP's, plus the two codes' difference at the nearest of those charges.", "At a charge of +2, with three unpaired electrons and 93% of the atoms' spin on one Mn, it has 4 N at 1.90 Å and 1 H at 2.30 Å, where Mg had 4 N at 2.08 to 2.15 Å and 1 H at 2.44 Å, and one H atom has moved 0.9 Å towards the defect's site. At a charge of +1, with four unpaired electrons and 93% of the atoms' spin on one Mn, it has 4 N at 1.96 to 2.14 Å and 1 H at 2.42 Å, where Mg had 4 N at 2.08 to 2.15 Å and 1 H at 2.44 Å. At a charge of 0, with five unpaired electrons and 96% of the atoms' spin on one Mn, it has 4 N at 2.10 to 2.22 Å and 1 H at 2.49 Å, where Mg had 4 N at 2.08 to 2.15 Å and 1 H at 2.44 Å.", "By these energies the crystal can't form from H₂ and N₂ at 1000 K and 1 bar (−0.71 eV for H and −1.03 eV for N), so the growth that needs the least of those gases is taken, whether or not it is the best.", "At a charge of +1 the defect can capture an electron from the conduction-band bottom, which frees 1.98 eV. The atoms then move, by 2.2 amu^½ Å in mass-weighted distance, and give 1.09 eV to phonons, so the emission peaks at 0.89 eV. Of that relaxation, 0.32 eV is the correction for the cell's size, mostly for the ions' polarisation beyond it. The motion and its forces are only those within the cell. By the forces that set off that motion, the phonons' mean energy is 65 meV, and so the Huang–Rhys factor is 17. That makes the band 0.63 eV wide at half its height in the cold, and 0.68 eV at 300 K. The two states' parabolas cross 0.18 eV up, which is the classical barrier to capture without light. Any error in HSE06's gap passes into these energies. Stiff modes rule the phonons' mean energy, so the Huang–Rhys factor is a lower bound. This isn't the light of a transition within Mn's own d or f shells, which wasn't calculated. In our tests in GaN, this method's emission peaks were 0.15 to 0.9 eV too low.", "At a charge of +3 at least one starting structure didn't settle, or rearranged the whole cell, and is left out. It didn't settle on every site, so a lower one may have been missed. Where Mn has a partly filled d or f shell, its levels are less sure, since r²SCAN misplaces such a shell.", "With the Fermi level less than 0.49 eV above the valence-band top its energy is below zero, so it would form until it had pushed the Fermi level back.", "At a charge of +3, where it isn't stable, the last carriers may be the band's own, which only so small a cell holds near the defect. The size correction reaches 2.4 eV, so the energy at a charge of +3 is less sure. The level (+2/+1) lies inside r²SCAN's own valence band, and would leave the gap if it moved with that edge to HSE06's. By this method, the last hole at a charge of +2 is bound hardly more deeply, if at all, than one that traps itself in the perfect crystal, which gains 0.41 eV with its self-interaction avoided. So it may belong or pass to the host, and that charge may not be stable. Only the nearest neighbours are listed, so longer bonds may be left out. HSE06 often makes so wide a gap too narrow, by a few tenths of an eV or, in the widest, by over 2 eV, so levels may lie further from one edge or both than is given, and one just inside the true gap may be missed. The edges' error also passes into the formation energies of charged states, and of those with a shallow or localised carrier.", "The remaining notes are on the crystal's structure and ground state.", "The crystal lies 6 meV per atom above another structure of this formula, one from our own calculations in space group Pnma."]}, "run_times": {"this_property": ["Our DFT code, r²SCAN single point (36 atoms, 24 k-points): 11 s on 4 vCPUs (Intel Xeon).", "Our DFT code, HSE06 single point with band energies (36 atoms, 24 k-points, bands at 4 k-points): 2.4 min on 16 vCPUs (Intel Xeon).", "Our DFT code, r²SCAN single point with band energies (36 atoms, 72 k-points, bands at 4 k-points): 7 s on 16 vCPUs (AMD EPYC).", "Our DFT code, r²SCAN DFPT Γ-point phonons, permittivity and Born charges with their ground state (36 atoms, 72 k-points, further k-points of its own for the field's response): 1.7 min on 16 vCPUs (AMD EPYC).", "pydefect, finite-size charge corrections, 35 runs: 2 to 3 s each on 4 vCPUs, summing to 83 s.", "Our DFT code, r²SCAN single point, 5 runs (108 atoms, 1 k-point): from 22 s to 46 s (spin-polarised) on 4 vCPUs (Intel Xeon), summing to 3.3 min.", "Its runs, timed or not, include those on the perfect crystal, and any on an element, but not those behind its hull of competing phases."]}}